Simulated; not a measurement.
{"formula": "AlF3", "space_group": "Pm-3m", "property": "point defect", "of": {"defect": "F vacancy"}, "method": {"name": "r²SCAN supercell at one k-point, searched from several starting structures in PBEsol, corrected for its size, and set against HSE06's band edges", "program": "VASP 6.6.1, with our DFT code for the band edges and the permittivity, and pydefect 0.10.1 for the correction", "known_error": "Seven anion vacancies' levels were 0.6 eV from measured ones on average; formation energies were 0.5 eV off for Schottky and Frenkel pairs, nearly all in halides, and a like calculation of neutral oxygen vacancies was 0.8 eV off."}, "notes": ["Charges from +1 to −1 were calculated, in a supercell of 64 atoms whose images lie 10.2 Å apart. There, at one mean-value k-point, away from Γ, VASP relaxed seven defect structures with PBEsol, and then, with r²SCAN, the best at each charge that the defect held. A relaxation stops, often at its first step in the second functional, once it is predicted to gain under 4 meV more in the first or 8 meV in the second, and that gain is counted. One that runs out of steps may have up to 50 meV left. The size correction (after Kumagai and Oba) uses a static permittivity of 4.6.", "The remaining notes are on the crystal's structure and ground state.", "A real form can lie above another if it is made at high pressure or temperature. DFT can also misrank two forms, as r²SCAN puts rutile above anatase, and hcp Co above bcc.", "The gap of a halide in r²SCAN is typically 25 to 35% too narrow, by our tests."], "caution": "Some of these results are doubtful; see the notes after them.", "structure": {"cell": {"a": 3.596}, "sites": [["Al", "1a", 0, 0, 0], ["F", "3d", 0.5, 0, 0]], "relaxed_in": "r²SCAN", "starting_structure": "a calculated one from the Materials Project"}, "values": {"host_band_gap_eV": 10.12, "stable_charges": [1, 0, -1], "transition_levels": [{"charges": "+1/0", "above_valence_band_eV": 6.98, "below_conduction_band_eV": 3.14}, {"charges": "0/-1", "above_valence_band_eV": 7.7, "below_conduction_band_eV": 2.41}], "formation_energy_with_fermi_level_at_valence_band_top_eV": {"+1": -4.86, "0": 2.12, "-1": 9.83}, "formation_energy_with_fermi_level_in_mid_gap_eV": 0.2, "growth_for_these_energies": {"favours_the_defect": "most", "chemical_potentials_from_elements_at_0_K_eV": {"F": -5.15}, "in_equilibrium_with": ["elemental Al"]}, "opposite_growth": {"chemical_potentials_from_elements_at_0_K_eV": {"F": -1.09}, "in_equilibrium_with": ["F₂ gas at 1000 K and 1 bar"], "adds_to_formation_energy_eV": 4.06}, "unpaired_electrons": {"+1": 0, "0": 1, "-1": 0}, "capture_of_a_carrier": {"charge_before": 0, "captures": "hole", "zero_phonon_line_eV": 6.98, "relaxation_energy_eV": 2.63, "mean_phonon_energy_meV": 63, "huang_rhys_factor": 41.8, "classical_barrier_to_nonradiative_capture_eV": 1.79, "emission_peak_if_radiative_eV": 4.35, "emission_width_at_300_K_eV": 1.05}}, "ground_state": {"method": "r²SCAN", "program": "our DFT code", "energy_above_hull_meV_per_atom": 10, "magnetic_order": "none"}, "notes_on_the_results": {"notes": ["The perfect crystal gains by a distortion that a defect or a carrier set off in another calculation, so it is probably unstable at 0 K, and these numbers are for the undistorted form.", "Aligned by the mean electrostatic potential, HSE06's valence-band top lies 1.17 eV below r²SCAN's, and its conduction-band bottom 0.29 eV above r²SCAN's, whose gap is 8.66 eV with the supercell's settings. Unless it is said below, a deep level stays put while those edges move, so its depth changes by that edge's shift.", "At a charge of +1, its 2 nearest Al (at first 1.80 Å away) move about 0.2 Å outwards. At a charge of 0, with one unpaired electron and 52% of the atoms' spin on two Al, its 2 nearest Al (at first 1.80 Å away) move about 0.1 Å inwards. At a charge of −1, its 2 nearest Al (at first 1.80 Å away) move about 0.45 Å inwards.", "At a charge of 0 the defect can capture a hole from the valence-band top, which frees 6.98 eV. The atoms then move, by 2.6 amu^½ Å in mass-weighted distance, and give 2.63 eV to phonons, so the emission peaks at 4.35 eV. Of that relaxation, 0.74 eV is the correction for the cell's size, mostly for the ions' polarisation beyond it. The motion and its forces are only those within the cell. By the forces that set off that motion, the phonons' mean energy is 63 meV, and so the Huang–Rhys factor is 42. That makes the band 0.96 eV wide at half its height in the cold, and 1.05 eV at 300 K. The two states' parabolas cross 1.8 eV up, which is the classical barrier to capture without light. Any error in HSE06's gap passes into these energies. Stiff modes rule the phonons' mean energy, so the Huang–Rhys factor is a lower bound. In our tests in GaN, this method's emission peaks were 0.15 to 0.9 eV too low.", "F₂ is taken as no richer than at 1000 K and 1 bar, and all else is at 0 K. With the Fermi level less than 4.86 eV above the valence-band top, or less than 0.29 eV below the conduction-band bottom, its energy is below zero, so it would form until it had pushed the Fermi level back.", "HSE06 often makes so wide a gap too narrow, by a few tenths of an eV or, in the widest, by over 2 eV, so levels may lie further from one edge or both than is given, and one just inside the true gap may be missed. The edges' error also passes into the formation energies of charged states, and of those with a shallow or localised carrier.", "The remaining notes are on the crystal's structure and ground state.", "The crystal lies 10 meV per atom above another structure of this formula, a measured one (COD 1000467) in space group R-3c."]}, "run_times": {"this_property": ["Our DFT code, r²SCAN single point (4 atoms, 256 k-points): 4 s on 4 vCPUs (AMD EPYC).", "Our DFT code, HSE06 single point with band energies (4 atoms, 108 k-points, bands at 1 k-point): 4 s on 16 vCPUs (AMD EPYC).", "Our DFT code, r²SCAN single point with band energies (4 atoms, 500 k-points, bands at 4 k-points): 4 s on 4 vCPUs (AMD EPYC).", "Our DFT code, r²SCAN DFPT Γ-point phonons, permittivity and Born charges with their ground state (4 atoms, 256 k-points, further k-points of its own for the field's response): 9 s on 4 vCPUs (AMD EPYC).", "pydefect, finite-size charge corrections, 8 runs: 2 to 3 s each on 4 vCPUs, summing to 20 s.", "Its runs, timed or not, include those on the perfect crystal, and any on an element, but not those behind its hull of competing phases."]}}